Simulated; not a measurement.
{"formula": "Nb5Si3", "space_group": "I4/mcm", "property": "relaxed structure and ground state", "method": {"name": "r²SCAN+D3", "program": "dft", "in_general": "The crystal is relaxed with density functional theory in a plane-wave PAW code, using r²SCAN+D3, with spin. That is r²SCAN, a meta-GGA functional, with the D3(BJ) correction for dispersion forces. DFT starts from a learned potential's guess (PET-MAD or PET-OMat) where that lies near the starting structure, and from the starting structure too where the guess goes far. A few collinear magnetic orders are tried wherever a moment survives, and the relaxation keeps the starting symmetry unless such an order lowers it. All this is at 0 K, for perfectly ordered crystals, without zero-point energy, spin–orbit coupling or a Hubbard U. D3 adds an attraction between pairs of atoms, whose strength goes by their elements and their numbers of neighbours. It is used with Becke–Johnson damping and without its three-body term. D4 has one, but its pair terms differ too, since they depend on charges and have other fitted numbers. In the binding between layers, chains or molecules, that difference outweighed the triples in about half of 38 crystals that we compared. For some elements the pairs' strength can change abruptly with the number of neighbours, which put steps of up to 75 meV per atom in the energies of their measured crystals as we scaled the cells. Such steps turned up with Cr, Mn, Fe, Co, Ni, Ge, Mo, Tc, Ru, Pd, In, Sn, W, Re, Tl and Pb, though seldom with some of them."}, "values": {"volume_Å3_per_atom": 15.86, "density_g_per_cm3": 7.18, "formation_energy_eV_per_atom": -0.768, "band_gap_eV": 0.0, "magnetic_order": "none"}, "structure": {"cell": {"a": 6.554, "c": 11.817}, "sites": [["Nb", "4c", 0, 0, 0], ["Nb", "16l", 0.1663, 0.6663, 0.149], ["Si", "4a", 0, 0, 0.25], ["Si", "8h", 0.3713, 0.8713, 0]], "relaxed_in": "r²SCAN+D3", "starting_structure": "a measured one from the Crystallography Open Database", "before_relaxation": {"space_group": "I4/mcm", "cell": {"a": 6.57, "c": 11.884}, "sites": [["Nb", "4c", 0, 0, 0], ["Nb", "16l", 0.166, 0.666, 0.15], ["Si", "4a", 0, 0, 0.25], ["Si", "8h", 0.375, 0.875, 0]]}}, "measured": ["Measured at an unlisted temperature: a = 6.570 Å and c = 11.884 Å (Monatshefte für Chemie 86, 859, 1955; COD 1528784). The relaxed volume is 1.1% smaller. In the measured cell, the relaxed fractional coordinates put every atom within 0.04 Å of its measured place. One Si atom's nearest Si in the measured crystal lies at 2.32 Å, and in the relaxed one those two lie 2.39 Å apart. Either the calculation or the measurement may be at fault, since published coordinates are often much less sure than the cell."], "notes_on_the_results": {"notes": ["Relaxed Nb₅Si₃: space group I4/mcm, 16 atoms in the primitive cell, 15.86 Å³ per atom, 7.18 g/cm³", "Neighbours: Nb1 has 6 Si (4 at 2.58 and 2 at 2.95 Å) and 8 Nb at 3.01 Å. Nb2 has 5 Si (1 at 2.59, 2 at 2.63 and 2 at 2.72 Å) and 11 Nb at 2.85 to 3.52 Å. Si1 has 10 Nb (8 at 2.72 and 2 at 2.95 Å). Si2 has 1 Si at 2.39 Å and 8 Nb (2 at 2.58, 2 at 2.59 and 4 at 2.63 Å).", "Formation energy: −0.768 eV per atom, from bcc Nb (space group Im-3m) and Si (space group Fd-3m).", "Magnetism: no moments. No lower state came from starting with parallel spins.", "Band gap (r²SCAN+D3): none, so it is a metal. The density of states at the Fermi level, averaged over about 0.1 eV, is 0.37 per eV per atom."]}, "run_times": {"this_calculation": ["r²SCAN+D3 single point, 4 runs (16 atoms): from 20 s (32 k-points, spin-polarised) to 56 s (147 k-points, spin-polarised, light settings) on 4 vCPUs (Intel Xeon), summing to 2.3 min.", "r²SCAN+D3 single point (16 atoms, 432 k-points): 5 s on 16 vCPUs (AMD EPYC).", "r²SCAN+D3 relaxation (16 atoms, 144 k-points, 6 steps): 6 s on 16 vCPUs (AMD EPYC).", "r²SCAN+D3 single point with band energies (16 atoms, 200 k-points, bands at 90 k-points): 6 s on 16 vCPUs (AMD EPYC).", "s-dftd3, D3 dispersion energies at several volumes (16 atoms): 1 s on 4 vCPUs (AMD EPYC).", "Together these used 14 vCPU-minutes."]}}